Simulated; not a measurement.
{"formula": "Ti8Mo2Fe", "space_group": "C2/m", "property": "orbital make-up of the electronic states", "method": {"name": "r²SCAN, with Löwdin's projections of the states", "program": "our DFT code", "known_error": "In our tests on 61 crystals, our DFT code and VASP agreed within 0.05 eV on a centre and 1 point on a share nine times in ten, but another choice of orbitals often changes a share by 10 to 60% of itself, and typically moves a centre by 0.1 eV, or by 0.3 for an early metal's d and 0.7 for a metal's p."}, "notes": ["Our DFT code projects the states on free atoms' orbitals, made orthogonal by Löwdin's method, and our own script averages over energy, so counts and shares are approximate.", "A shell's centre is the mean energy of the middle 80% of its filled states, over all its element's atoms, and its marks are the means around their 10% and 90% points. Its count includes its share of the bonds, so a formally empty shell has one too.", "Energies are from the Fermi level, and states are counted down to −12 eV, or −17 for Ti 3d and Mo 4d. A shell may have gaps between its marks, so its centre is a mean and needn't be a level. Weight in a distant band can pull a mark far out, and the centre too.", "Densities of states are of both spins, and are converged to about 5%, except beside narrow peaks and in dips. Those at the Fermi level are averaged over about 0.1 eV, so beside a steep edge they take in its tail.", "The rest of the states lies in shells that aren't named, such as most elements' outer s, or in no orbital, as between the atoms. Most metals' empty p shells aren't projected on, so their neighbours' counts and shares take in part of that weight.", "The remaining notes are on the crystal's structure and ground state.", "r²SCAN puts the magnetic metals Cr, Fe and Co too low in energy beside many of their compounds, so one that has been made can seem unstable, most of all where that element is among its competing phases.", "r²SCAN can give a metal moments that are too large, or that the real one lacks, and can choose the wrong order."], "structure": {"cell": {"a": 14.24, "b": 4.425, "c": 5.93, "beta": 106.96}, "sites": [["Ti", "4i", 0.1054, 0, 0.4291], ["Ti", "4i", 0.1562, 0, 0.9206], ["Ti", "4i", 0.3254, 0, 0.7919], ["Ti", "4i", 0.4797, 0, 0.2423], ["Mo", "4i", 0.2961, 0, 0.3383], ["Fe", "2a", 0, 0, 0]], "relaxed_in": "r²SCAN", "starting_structure": "a calculated one from the Alexandria database"}, "values": {"filled_shells": {"Ti 3d": {"electrons_per_atom": 2.9, "centre_eV": -1.53, "lower_mark_eV": -3.0, "upper_mark_eV": -0.3}, "Mo 4d": {"electrons_per_atom": 5.5, "centre_eV": -1.87, "lower_mark_eV": -3.2, "upper_mark_eV": -0.7}, "Fe 3d": {"electrons_per_atom": 6.9, "centre_eV": -2.04, "lower_mark_eV": -3.0, "upper_mark_eV": -0.9}}, "states_at_the_fermi_level_per_eV_per_atom": 0.92, "mean_states_per_eV_per_atom_in_ranges_from_the_fermi_level": {"−1.5 to 0 eV": 1.24, "−0.3 to 0 eV": 0.99, "0 to 0.3 eV": 0.94, "0 to 1.5 eV": 1.16}, "shares_at_the_fermi_level_percent": {"Ti 3d": 72, "Mo 4d": 9, "Fe 3d": 5, "the rest": 14}, "states_at_the_fermi_level_per_eV_per_atom_of_its_element": {"Ti 3d": 0.91, "Mo 4d": 0.45, "Fe 3d": 0.46}}, "ground_state": {"method": "r²SCAN", "program": "our DFT code", "energy_above_hull_meV_per_atom": 109, "magnetic_order": "ferrimagnetic"}, "notes_on_the_results": {"notes": ["Within 1.5 eV of the Fermi level the density of states, per eV and atom and averaged over about 0.1 eV, is highest (1.57) at −1.30 eV. Within 1.5 eV of the Fermi level it is lowest (0.81) at +0.35 eV."]}, "run_times": {"this_property": ["Our DFT code, r²SCAN single point with density of states (11 atoms, 486 k-points, 3,072-point k-mesh for the density of states, spin-polarised): 2.2 min on 16 vCPUs (AMD EPYC)."]}}